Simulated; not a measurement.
{"material": "A free film of polar orthorhombic (Pca2₁) HfO2 with (110) faces, 8 layers of cations thick, with its lattice free, bare", "series": ["A free film of polar orthorhombic (Pca2₁) HfO2 with (110) faces, 8 layers of cations thick, bare. What changes is the strain.", "A free film of HfO2 with faces that come from the fluorite cube's {110}, 8 layers of cations thick, with its lattice free, bare. What changes is the phase and its face.", "A free film of a compound in the phase polar orthorhombic (Pca2₁) with (110) faces, 8 layers of cations thick, with its lattice free, bare. What changes is the compound."], "method": "Plane-wave PAW DFT in VASP 6.6.1, with static nuclei and a 600 eV cutoff, on a neutral periodic film of Hf16O32 with 14 Å of vacuum and a dipole correction. It was cut from the crystal's r²SCAN+rVV10 structure (indexed on a cell of 5.225, 5.015 and 5.038 Å at 90.0°, 90.0° and 90.0°), with a face of 5.038 × 7.242 Å at 90.0°. Energies are on a 2×1 k-mesh that is shifted off Γ. Levels are on a 2×2 one with Γ, which can miss a band's edge, and so are HSE06's energies, as differences from r²SCAN+rVV10's. One-shot HSE06 is HSE06's energy and levels on r²SCAN+rVV10's orbitals, without self-consistency. There is no vibrational energy, substrate or electrode. It began as the film that was found at that lattice with the help of the learned potential PET-MAD, whose search is in its own record, and r²SCAN+rVV10 then relaxed its atoms and its face's cell, with steps from PET-MAD. Areas are those before that, and its bonds are compared with the crystal's with that strain undone. Every atom was free, with no symmetry. The other functionals' values are single points on that structure and on its crystal's. By our own marks, a film keeps its phase if at most a twentieth of its middle layers' bonds break, as few are new, and as vectors they lie within 0.35 Å of the crystal's on average. A bond that moves by over 1.2 Å counts as broken.", "known_errors": ["r²SCAN+rVV10's bare surface energies, as means over Wulff shapes, against 17 measured on oxides, nearly all by calorimetry on powders: 28% off on average (our mark is 25%), and 7 are too large in size; the changes between them are 79% off (mark 50%), and 37 of 49 go the right way. This missed our marks. The measurements disagree too: monoclinic ZrO2 has 3.45 J/m² by its heat of solution (Radha et al., 2009), and 1.93 by that of adsorbing water (Drazin and Castro, 2015).", "r²SCAN+rVV10's shifts of the outer atoms, against 18 from diffraction on TiO2, Al2O3, MgO and ZnO: 64% off on average (our mark is 40%), and 12 are too large in size; 16 of 18 have the right sign. This missed our marks.", "The crystals' ionisation energies in HSE06, one-shot or self-consistent, against 9 from photoemission on oxides and GaN: 7% off on average (our mark is 10%), and 3 are too large in size; the changes between them are 71% off (mark 50%), and 24 of 27 go the right way. This missed our marks.", "A search with twice the effort, from another seed, found a lower form, by over 0.02 J/m², in 0 of 40 bare films that keep their phase. The largest gain was 0.00 J/m², or 0% of their mean surface energy.", "The records give the forms so found, but a film with no such start may have missed as much.", "In PBEsol, Quantum ESPRESSO's energies for each area differ from VASP's by 1.1% on average, in 82 of our bare films.", "On average over the 348 of our bare HfO2 films that had both, one-shot HSE06 differs from self-consistent HSE06 by 0.3% in the energy for each area, +0.05 eV (+0.6%) in the ionisation energy and +0.13 eV (+2.5%) in the gap.", "Another code, our DFT code, with its own PAW files, puts the polar, antipolar and tetragonal crystals' r²SCAN+rVV10 energies over the monoclinic's within 2.1 meV per cation of VASP's, and within 3.5%."], "thickness_at_the_crystal's_density_nm": 1.45, "r²SCAN+rVV10_phase": "Of the 78 bonds that its middle has as cut, it has broken 0, and it has made 0 new. As vectors they lie 0.08 Å from the crystal's. The coordination there is 6.8. So it keeps its phase.", "energies": {"about": "The film's energy over that of its crystal, for the area of its two faces, so it's their mean.", "surface_energy_J_per_m2": {"r²SCAN+rVV10": 2.055, "r²SCAN": 1.798, "PBEsol": 1.664, "LDA": 1.871, "one-shot HSE06": 1.65, "HSE06": 1.643, "spread_as_percent_of_the_main_value": 20}, "the_compound's_usual_phase": "monoclinic (P2₁/c)", "the_film's_energy_over_that_phase's_crystal_meV_per_cation": {"r²SCAN+rVV10": 629.7, "r²SCAN": 573.6, "PBEsol": 533.7, "LDA": 581.1, "one-shot HSE06": 541.7, "HSE06": 540.2}, "its_own_crystal's_part_of_that_meV_per_cation": {"r²SCAN+rVV10": 44.8, "r²SCAN": 61.7, "PBEsol": 60.0, "LDA": 48.6, "one-shot HSE06": 71.9, "HSE06": 72.4}}, "r²SCAN+rVV10_stress": {"principal_strains_percent": [1.2, -0.62], "energy_gained_by_freeing_the_lattice_meV_per_cation": 5.3}, "r²SCAN+rVV10_polarisation": {"cations'_mean_shift_against_the_anions_along_x_y_and_the_normal_A": {"in_the_crystal": [-0.287, 0.0, 0.0], "in_the_film's_middle": [-0.275, 0.0, 0.0]}, "about_that_shift": "The film's is the crystal's, plus the mean change in each middle cation's offset from the centre of the 8 anions that are its nearest in the unstrained crystal.", "that_shift_in_the_middle_along_the_crystal's_as_percent_of_it": 96}, "levels_eV": {"the_top's_vacuum_over_the_bottom's": {"r²SCAN+rVV10": 0.0, "r²SCAN": 0.0, "PBEsol": 0.0, "LDA": 0.01, "HSE06": 0.0}, "about_the_edges": "Against the vacuum beside each face. The film's own edges are its last filled and first empty levels, wherever in the film they lie. The crystal's edges are those of the bulk, placed by the mean potential at the middle layers' cations, so they leave out surface states and confinement.", "the_film's_own_edges": {"r²SCAN+rVV10": {"top": {"ionisation_energy": 5.97, "electron_affinity": 1.61}, "bottom": {"ionisation_energy": 5.97, "electron_affinity": 1.62}, "gap": 4.36}, "one-shot HSE06": {"top": {"ionisation_energy": 6.72, "electron_affinity": 1.38}, "bottom": {"ionisation_energy": 6.73, "electron_affinity": 1.38}, "gap": 5.34}, "HSE06": {"top": {"ionisation_energy": 6.65, "electron_affinity": 1.44}, "bottom": {"ionisation_energy": 6.66, "electron_affinity": 1.44}, "gap": 5.21}}, "the_crystal's_edges": {"r²SCAN+rVV10": {"top": {"ionisation_energy": 6.31, "electron_affinity": 1.31}, "bottom": {"ionisation_energy": 6.32, "electron_affinity": 1.31}, "gap": 5.01}, "one-shot HSE06": {"top": {"ionisation_energy": 7.07, "electron_affinity": 0.8}, "bottom": {"ionisation_energy": 7.07, "electron_affinity": 0.8}, "gap": 6.27}, "HSE06": {"top": {"ionisation_energy": 7.0, "electron_affinity": 0.82}, "bottom": {"ionisation_energy": 7.0, "electron_affinity": 0.82}, "gap": 6.18}}}, "r²SCAN+rVV10_structure": {"about": "Coordinations are Hoppe's effective ones, with their weighted bond lengths. An anion's charge is Bader's, with its hydrogens'. A face's anions are those down to 1.2 Å under its outer layer of cations.", "space_group_within_0.05_A": "P2_1", "its_cut_leaves_two_like_faces": true, "the_crystal": {"coordination": 6.8, "bond_A": 2.131, "bader_charge_e": 2.66, "anions": ["4 O on 3 cations at 2.10 Å, -1.32 e", "4 O on 4 cations at 2.17 Å, -1.34 e"]}, "layers_of_cations_from_the_top": {"coordination": [5.3, 6.6, 6.8, 6.8, 6.8, 6.8, 6.6, 5.3], "bond_A": [2.062, 2.128, 2.128, 2.133, 2.133, 2.128, 2.128, 2.062], "bader_charge_e": [2.58, 2.65, 2.66, 2.66, 2.66, 2.66, 2.65, 2.58]}, "spacings_between_them_A": [1.284, 2.212, 1.476, 2.115, 1.476, 2.212, 1.284], "their_changes_from_the_crystal's_percent": [-18.2, 8.0, -6.0, 3.3, -6.0, 8.0, -18.3], "each_face's_anions_and_any_foreign_ones_inside": {"top": ["1 O on 2 cations at 2.00 Å, -1.26 e", "4 O on 3 cations at 2.10 Å, -1.31 e"], "bottom": ["1 O on 2 cations at 2.00 Å, -1.26 e", "4 O on 3 cations at 2.10 Å, -1.31 e"]}, "cell_A": [[5.099, 0.0, 0.0], [0.0, 7.197, 0.0], [0.0, 0.0, 27.0]], "fractional_positions": {"O": "0.5127 0.5280 0.7404; 0.0700 0.1286 0.7392; 0.9932 0.5149 0.7342; 0.5796 0.0096 0.7207; 0.1034 0.8016 0.6911; 0.4988 0.2993 0.6627; 0.6040 0.6912 0.6590; 0.9947 0.2937 0.6589; 0.5004 0.0034 0.6084; 0.1121 0.6124 0.6069; 0.9997 0.9915 0.6044; 0.6121 0.4916 0.5751; 0.1118 0.2832 0.5588; 0.5013 0.7847 0.5288; 0.6117 0.1610 0.5268; 0.0015 0.7706 0.5258; 0.5015 0.4824 0.4742; 0.1117 0.0919 0.4732; 0.0014 0.4682 0.4711; 0.6120 0.9698 0.4411; 0.1119 0.7614 0.4248; 0.4997 0.2615 0.3955; 0.6120 0.6406 0.3930; 0.0004 0.2496 0.3916; 0.4945 0.9594 0.3411; 0.1037 0.5616 0.3409; 0.9986 0.9537 0.3373; 0.6032 0.4515 0.3088; 0.0787 0.2434 0.2791; 0.4928 0.7381 0.2657; 0.5693 0.1248 0.2607; 0.0122 0.7250 0.2596", "Hf": "0.7493 0.7475 0.7240; 0.7636 0.2857 0.7226; 0.2517 0.5329 0.6765; 0.2455 0.0566 0.6749; 0.7472 0.2383 0.5968; 0.7545 0.7624 0.5909; 0.2515 0.0159 0.5415; 0.2509 0.5333 0.5368; 0.7509 0.7197 0.4632; 0.7514 0.2371 0.4584; 0.2547 0.4906 0.4090; 0.2470 0.0147 0.4032; 0.7454 0.1964 0.3250; 0.7513 0.7202 0.3234; 0.2634 0.9674 0.2774; 0.2490 0.5053 0.2759"}}, "run_times": ["a crystal's r²SCAN+rVV10 relaxation in VASP, with steps from PET-MAD (12 atoms): 430 s on 8 vCPUs (AMD EPYC).", "a search of the faces with the learned potential PET-MAD, 3 runs (48 atoms): 126 to 233 s each on 16 vCPUs (AMD EPYC, Intel Xeon).", "a film's r²SCAN+rVV10 relaxation in VASP, with steps from PET-MAD, 2 runs (48 atoms): 416 to 597 s each on 16 vCPUs (AMD EPYC).", "relaxations with the learned potential PET-MAD, 4 runs (48 atoms): 26 to 71 s each on 8 vCPUs (AMD EPYC, Intel Xeon).", "a film's single points in VASP, in r²SCAN+rVV10, r²SCAN, PBEsol and the LDA, with Bader's charges by critic2 (48 atoms): 492 s on 16 vCPUs (Intel Xeon).", "a film's one-shot HSE06 single point in VASP, after one in r²SCAN+rVV10 (48 atoms): 641 s on 16 vCPUs (AMD EPYC).", "a film's HSE06 single point in VASP, after one in r²SCAN+rVV10 (48 atoms): 4,227 s on 32 vCPUs (Intel Xeon).", "a crystal's single points in VASP, in r²SCAN+rVV10, r²SCAN, PBEsol and the LDA, with Bader's charges by critic2, 2 runs (12 atoms): 138 to 257 s each on 8 vCPUs (AMD EPYC, Intel Xeon).", "a crystal's one-shot HSE06 single point in VASP, after one in r²SCAN+rVV10, 3 runs (12 atoms): 124 to 135 s each on 8 vCPUs (AMD EPYC, Intel Xeon).", "a crystal's HSE06 single point in VASP, after one in r²SCAN+rVV10, 3 runs (12 atoms): 583 to 1,012 s each on 32 vCPUs (AMD EPYC).", "a crystal's r²SCAN+rVV10 relaxation in VASP, with steps from PET-MAD (12 atoms): 473 s on 16 vCPUs (AMD EPYC).", "a crystal's single points in VASP, in r²SCAN+rVV10, r²SCAN, PBEsol and the LDA, with Bader's charges by critic2 (12 atoms): 176 s on 16 vCPUs (AMD EPYC)."]}